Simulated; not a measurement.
{"formula": "Cs3Rb3CdBr8", "space_group": "R-3m", "property": "refractive index and optical absorption", "method": {"name": "r²SCAN+rVV10 by independent particles, moved to HSE06's gap, without excitons, local fields, phonons or spin–orbit coupling", "program": "dft", "known_error": "In our tests on 54 crystals with direct gaps over 1.2 eV, it missed the refractive index measured below the gap by 3% on average, while Abbe numbers were about a quarter too high, and absorption near the edge was often only half the measured."}, "notes": ["The onsets rest on HSE06's gap, which is too narrow in such halides, and leave out excitons, which lower a real edge and so take back part of that error. In our tests on five, that gap lay from 1.5 eV under the measured edge of absorption to 0.3 above it.", "The remaining notes are on the crystal's structure and ground state.", "The gap of a halide in r²SCAN+rVV10 is typically 25 to 35% too narrow, by our tests."], "caution": "Some of these results are doubtful; see the notes after them.", "structure": {"cell": {"a": 9.635, "c": 24.693}, "sites": [["Cs", "9d", 0.5, 0, 0.5], ["Rb", "9e", 0.5, 0, 0], ["Cd", "3a", 0, 0, 0], ["Br", "6c", 0, 0, 0.2556], ["Br", "18h", 0.1391, 0.8609, 0.0654]], "relaxed_in": "r²SCAN+rVV10", "starting_structure": "a calculated one from the Alexandria database"}, "values": {"refractive_index_at_long_wavelengths": 1.63, "electronic_permittivity": 2.64, "refractive_index_at_589_nm": 1.65, "refractive_index_at_589_nm_by_polarisation": {"across c": 1.65, "along c": 1.66}, "birefringence_at_long_wavelengths": 0.007, "birefringence_at_589_nm": 0.007, "abbe_number": 33, "onset_of_direct_absorption_at_1_per_μm_eV": 4.68, "onset_above_band_gap_eV": 0.12, "onset_of_direct_absorption_at_10_per_μm_eV": 5.29, "direct_absorption_at_589_nm_per_μm": 0, "efficiency_of_an_ideal_solar_cell_0.5_μm_thick_by_direct_absorption_percent": 0.0}, "ground_state": {"method": "r²SCAN+rVV10", "program": "dft", "energy_above_hull_meV_per_atom": 54, "magnetic_order": "none"}, "notes_on_the_results": {"notes": ["Every transition is moved up by 0.67 eV, which makes the least direct gap 4.60 eV, as in HSE06. The band gap in HSE06 is 4.56 eV, and without phonons nothing is absorbed between the two.", "The transition across r²SCAN+rVV10's least direct gap, at Γ, is forbidden or nearly so: its Kane energy 2|p|²/m is under 0.01 eV. The first transition at that point whose mean Kane energy is 1 eV or more lies 0.06 eV higher.", "The polarisations' onsets lie close together: their spread, from where one reaches 1 per μm to where all do, is 0.02 eV.", "Up to 12 eV, the mean ε₂, smoothed by 0.1 eV, has 5 peaks, of which the lowest in energy and the most prominent are 0.98 at 5.5 eV, 1.9 at 6.7 eV, 3.8 at 8.3 eV and 3.4 at 9.9 eV.", "Spin–orbit coupling, which is left out, narrows the least direct gap by 0.07 eV, and may move the onsets by as much."]}, "run_times": {"this_property": ["HSE06 single point with band energies (15 atoms, 2×2×2 k-mesh, bands at 1 k-point): 21 s on 16 vCPUs (Intel Xeon).", "r²SCAN+rVV10 single point with independent-particle optics (15 atoms, 3×3×3 k-mesh, 174 bands, k·p interpolation between the k-points): 89 s on 4 vCPUs (Intel Xeon).", "r²SCAN+rVV10 single point with independent-particle optics (15 atoms, 3×3×3 k-mesh, 1 k-point for the optics, 49 empty bands): 69 s on 4 vCPUs (Intel Xeon).", "Together these used 16 vCPU-minutes."]}}